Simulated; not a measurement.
{"formula": "NiI2", "space_group": "R-3m", "property": "the electronic and static permittivities, Born charges and optical vibrations at Γ", "method": {"name": "the dielectric response, starting from the crystal as relaxed in r²SCAN+U+rVV10 (U = 2.4 eV on Ni)", "program": "our DFT code", "run_in": "PBEsol+U", "as_run": ["Perturbation theory here doesn't take r²SCAN+U+rVV10 with spin, so the crystal was relaxed again in PBEsol+U, with a U of 6.2 eV on Ni. Its cell is then 0.9% smaller, and its gap on the k-mesh is 1.28 eV."], "by_quantity": ["birefringence: PBEsol+U, of the electrons alone, at long wavelengths, on the crystal relaxed again in that, with a U of 6.2 eV on Ni; in size", "electronic permittivity, static permittivity: PBEsol+U, on the crystal relaxed again in that, with a U of 6.2 eV on Ni", "refractive index: PBEsol+U, of the electrons alone, at long wavelengths, on the crystal relaxed again in that, with a U of 6.2 eV on Ni"], "in_general": "Perturbation theory gives the electronic permittivity and Born charges, without dispersion corrections. Where it can't take the ground state's functional, the crystal is relaxed in another. Harmonic vibrations give the ions' part. Against measurements, r²SCAN's electronic permittivity was typically 5% off (HSE06's 2%), at worst 31% high or 66% low, and the top frequency 3%. Across 120 crystals, r²SCAN's static permittivity was typically 4% off below 20, and 21% above. Our DFT code gives the electrons' response and force constants. A repeat uses VASP. Our own scripts take slopes where VASP gives only forces or Berry phases, impose symmetry and sum rules, find the modes, and apply Gonze and Lee's formulas.", "caveats": ["In our tests on other crystals, without a U, PBEsol's electronic permittivity was typically 10% above measurement, and more at narrow gaps."]}, "notes": ["Our DFT code calculated the response to a field and the vibrations at Γ by perturbation theory in PBEsol+U, for the relaxed crystal, in its magnetic order."], "structure": {"cell": {"a": 3.948, "c": 19.915}, "sites": [["Ni", "3a", 0, 0, 0], ["I", "6c", 0, 0, 0.2555]], "relaxed_in": "r²SCAN+U+rVV10 (U = 2.4 eV on Ni)", "starting_structure": "a calculated one from the Materials Project"}, "values": {"electronic_permittivity": 6.46, "static_permittivity": 7.9, "refractive_index": 2.543, "birefringence": 0.38, "lowest_optical_vibration_at_Γ_in_cm⁻¹": 68, "highest_vibration_at_Γ_without_the_longitudinal_shift_in_cm⁻¹": 186, "highest_vibration_at_Γ_with_the_longitudinal_shift_in_cm⁻¹": 189}, "notes_on_the_results": {"notes": ["Perturbation theory here doesn't take r²SCAN+U+rVV10 with spin, so the crystal was relaxed again in PBEsol+U, with a U of 6.2 eV on Ni. Its cell is then 0.9% smaller, and its gap on the k-mesh is 1.28 eV. In our tests on other crystals, without a U, PBEsol's electronic permittivity was typically 10% above measurement, and more at narrow gaps.", "Electronic permittivity ε∞, with the ions held: 7.09 in the plane of a and b and 5.21 along c, with a mean of 6.46. Well below the gap and above the vibrations, the mean gives a refractive index of 2.543, and the birefringence is 0.380, with the lower index for a field along c.", "Born charges in e, as means over directions: Ni +1.61 (principal values +0.77, +2.02 and +2.02), I −0.80 (principal values −1.01, −1.01 and −0.39).", "Static permittivity, with the ions free and the cell held: 9.07 in the plane of a and b and 5.41 along c, with a mean of 7.85. Of the 1.39 that the ions add to the mean, 1.32 comes from the vibration at 155 cm⁻¹ (kinetic energy 81% Ni and 19% I). The polar vibrations' mean frequency, weighted by what each adds and taken over inverse squares, is 156 cm⁻¹.", "Optical vibrations at Γ, without the longitudinal shift, in cm⁻¹: 68 (×2), 122, 155* (×2), 186*. Those marked * are infrared-active. The lowest one's kinetic energy is 100% I, and the highest one's 81% Ni and 19% I. With the field that a long polar wave brings, the highest frequency in any direction is 189 cm⁻¹."]}, "run_times": {"this_calculation": ["Our DFT code, PBEsol+U single point (6 atoms, 64 k-points, spin-polarised): 7 s on 4 vCPUs (AMD EPYC).", "Our DFT code, PBEsol+U relaxation, 2 runs (6 atoms, spin-polarised): 22 s (64 k-points, 8 steps) and 28 s (256 k-points, 4 steps) on 4 vCPUs (AMD EPYC).", "Our DFT code, PBEsol+U single point with band energies, 5 runs (6 atoms, 256 k-points, spin-polarised): from 8 s (bands at 12 k-points) to 16 s (bands at 53 k-points) on 4 vCPUs (AMD EPYC), summing to 57 s.", "Our DFT code, PBEsol+U DFPT Γ-point phonons, permittivity and Born charges with their ground state (6 atoms, 128 k-points, 128-point k-mesh for the field's response in a reduced basis, spin-polarised): 5.5 min on 16 vCPUs (AMD EPYC).", "Together these used 96 vCPU-minutes."]}}